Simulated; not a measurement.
{"formula": "FeGa2Cl6", "space_group": "C2/c", "property": "Bader charges", "method": {"name": "r²SCAN+U+rVV10 (U = 2.5 eV on Fe), with Bader's analysis of the density", "program": "our DFT code", "known_error": "In our tests on over 100 crystals, our DFT code's and VASP's mean charges of an element differed by 0.01 e in the median, and by about 0.3 e at most, in perchlorates, where our DFT code's match a calculation with all the electrons."}, "notes": ["Sites are numbered by element in the order of the structure's list, and are given only where an element's atoms differ by 0.05 e or more.", "A Bader charge is not an oxidation state: in a salt it's usually smaller, and in an alloy it also counts how the atoms share the space.", "Our own script averages the atoms' charges, and gives any maximum of the density on a bond between two like atoms of a non-metal or metalloid to those atoms.", "The remaining notes are on the crystal's structure and ground state.", "In our tests on five chlorides and bromides, the gap in r²SCAN with a U was up to 1.5 eV too narrow.", "r²SCAN+U+rVV10 can choose the wrong magnetic order, or give one to a crystal that really has none."], "caution": "The crystal's structure or ground state is in some doubt; see the notes after the results.", "values": {"mean_charges_e": {"Fe": 1.34, "Ga": 1.13, "Cl": -0.6}, "charges_of_unlike_sites_e": {"Cl1": -0.69, "Cl2": -0.54, "Cl3": -0.58}, "mean_basin_volumes_Å3": {"Fe": 11.8, "Ga": 15.1, "Cl": 30.2}}, "structure": {"cell": {"a": 13.828, "b": 10.588, "c": 6.243, "beta": 100.64}, "sites": [["Fe", "4e", 0, 0.0587, 0.25], ["Ga", "8f", 0.0876, 0.4197, 0.2599], ["Cl", "8f", 0.1013, 0.0912, 0.5894], ["Cl", "8f", 0.172, 0.4245, 0.6142], ["Cl", "8f", 0.13, 0.2488, 0.1109]], "relaxed_in": "r²SCAN+U+rVV10 (U = 2.5 eV on Fe)", "starting_structure": "a calculated one from the Alexandria database"}, "ground_state": {"method": "r²SCAN+U+rVV10", "program": "our DFT code", "energy_above_hull_meV_per_atom": 55, "magnetic_order": "antiferromagnetic"}, "notes_on_the_results": {"notes": ["The remaining notes are on the crystal's structure and ground state.", "The crystal's relaxation moved far from the starting structure.", "In its magnetic order, a distortion shifts atoms by up to 0.02 Å, which is averaged out in the structure that is given."]}, "run_times": {"this_property": ["Our DFT code, r²SCAN+U+rVV10 single point with Bader charges (36 atoms, 54 k-points, spin-polarised): 2.2 min on 16 vCPUs (Intel Xeon)."]}}